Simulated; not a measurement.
{"formula": "Sc6RhIr5", "space_group": "Cmmm", "property": "plasma frequency and Fermi velocity", "method": {"name": "r²SCAN", "program": "The DFT code and BoltzTraP2 26.3.1", "known_error": "In our tests on 28 metals, its plasma frequencies missed the measured ones by 13% in the median and were mostly too high, most of all in the magnets Fe and FeSn, at 1.7 and 2.6 times the measured."}, "notes": ["BoltzTraP2 interpolated the bands from 9255 irreducible k-points. The sums over the Fermi surface are at 300 K, without spin–orbit coupling. The plasma frequency is Drude's, unscreened. All electrons are taken to have one mean free path λ, which isn't calculated. Correlations that make electrons heavier are left out."], "values": {"plasma_frequency_eV": 3.36, "rms_fermi_velocity_1e5_m_per_s": 5.78, "resistivity_times_mean_free_path_1e-16_ohm_m2": 28.5, "lowest_plasma_frequency_eV": 3.26, "highest_plasma_frequency_eV": 3.49, "resistivity_times_mean_free_path_along_best_axis_1e-16_ohm_m2": 27.9, "resistivity_times_mean_free_path_along_worst_axis_1e-16_ohm_m2": 29.7}, "structure": {"cell": {"a": 4.543, "b": 13.629, "c": 6.418}, "sites": [["Sc", "4k", 0, 0, 0.2493], ["Sc", "8n", 0, 0.3335, 0.2492], ["Rh", "2b", 0.5, 0, 0], ["Ir", "2c", 0.5, 0, 0.5], ["Ir", "4i", 0, 0.1665, 0], ["Ir", "4j", 0, 0.1668, 0.5]], "relaxed_in": "r²SCAN", "starting_structure": "a calculated one from the Alexandria database"}, "ground_state": {"method": "r²SCAN", "program": "dft", "energy_above_hull_meV_per_atom": 2, "magnetic_order": "none"}, "notes_on_the_results": {"notes": ["The plasma frequency is 3.49 eV along c, 3.34 along a and 3.26 along b, with a root mean square of 3.36. On their own k-mesh, these sums have 0.21 states per eV and atom at the Fermi level.", "The resistivity times λ is 27.9 × 10⁻¹⁶ Ω m² along c, 27.9 along a and 29.7 along b, with a harmonic mean of 28.5."]}, "run_times": {"this_property": ["r²SCAN single point with band energies, 23 runs (12 atoms, 216 k-points): from 13 s (bands at 80 k-points) to 50 s (bands at 1,028 k-points) on 16 vCPUs (AMD EPYC), summing to 11 min.", "BoltzTraP2, band interpolation and Boltzmann transport, 4 runs (12 atoms): from 6 s (7 bands, 80 irreducible k-points) to 16 s (8 bands, 1,222 irreducible k-points) on 4 vCPUs, summing to 41 s.", "BoltzTraP2, band interpolation and Boltzmann transport, 2 runs (12 atoms, 8 bands): 37 s (3,381 irreducible k-points) and 9.3 min (9,255 irreducible k-points) on 32 vCPUs.", "Together these used 8.2 vCPU-hours."]}}